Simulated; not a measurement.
{"reaction": "[Hf(OH)₄(H₂O)₂] + C₂H₆O₂ ⇌ [Hf(C₂H₅O₂)(OH)₃(H₂O)] + 2 H₂O", "what": "Exchange of hydroxide, oxide or water for C₂H₆O₂, to give Hf(IV) with 1 × ethylene glycol, at a net charge of 0", "ligand": {"name": "ethylene glycol", "as_a_neutral_molecule": "C₂H₆O₂", "SMILES_without_its_movable_protons,_and_with_its_donors_numbered": "[O-:1]CC[O-:2]"}, "about": "An equilibrium in water at 25 °C and infinite dilution, of the sort that decides what wet etches, cleans and polishes dissolve and keep in solution. A complex here has one central atom, and is given in its lowest form found, with whatever number of bound waters that has. Ions and ligands are crossed to fill series, so many of these species would really precipitate, polymerise or react further, or form too slowly to be seen, and none of that is considered.", "series": ["Exchange of hydroxide, oxide or water for C₂H₆O₂, to give M(IV) with 1 × ethylene glycol, at a net charge of 0", "Exchange of hydroxide, oxide or water for L, with a charge of 0, to give Hf(IV) with 1 × L, at a net charge of 0", "Exchange of hydroxide, oxide or water for C₂H₆O₂, to give Hf(IV) with n × ethylene glycol, at a net charge of 0", "Exchange of hydroxide, oxide or water for C₂H₆O₂, to give Hf(IV) with 1 × ethylene glycol, at a net charge of q"], "method": {"solvent": "There are two models of the water, both inside a continuum. The fuller one gives each solute 12 explicit outer waters, beyond any that are bound to its centre. The other has no outer waters. The continuum has no hydrogen bonds, and hydrates small or highly charged ions too weakly, so without outer waters a reaction that neutralises charge is often too favourable by many powers of ten.", "structures": "The learned potential OrbMol-v2, with a cheap continuum and corrections from DFT, searched the number of bound waters, the donors, the protons' places, the shape and the conformation. The lowest forms were then relaxed in B3LYP-D4 by PySCF, in C-PCM water with SMD's radii, with def2-SVP on H to F, def2-TZVP on heavier atoms (less the main groups' f functions), and diffuse functions on N, chalcogens and halogens. They were ranked by their free energy in ωB97M-V, the main method, less 8 kJ/mol for each bound water, which is our estimate of its gain from outer waters. The lowest was given outer waters, as were any close second and any likely form with one or two more bound waters, which may last only among outer ones. The lowest of those was then taken, by that method and the potential's vibrations, or by DFT's own where those were in doubt. It's used in every method. The model with no outer waters uses the form from which that cluster was begun, which needn't be its own lowest. Except under its clusters, a species is described below as it is with no outer waters.", "outer_waters": "The learned potential searched about 250 arrangements of the outer waters on that form, and B3LYP-D4 relaxed the whole of the likeliest cluster in which the solute keeps its protons and ligands. Its vibrations are from one-sided differences of DFT's forces, less the potential's estimate of their anharmonic error. A solute X has the chemical potential of X(H₂O)₁₂, less that of (H₂O)₁₂ at a twelfth of the liquid's concentration. One minimum so stands for the liquid's many arrangements. Bound waters may come off as it relaxes, which leaves more than 12 outer ones, and those further ones are subtracted at water's own chemical potential. The solute's conformation isn't searched again among the waters, so it may keep an inner hydrogen bond that they would really open. A free ligand, or an ion with only water's ligands, usually has the mean of two or three independent searches. Any CCSD(T) value with outer waters is ωB97M-V's, plus what CCSD(T) changes in the reaction without them, in which each proton is for this counted as H₃O⁺ less H₂O. There is none if a species has another form among the waters.", "free_energies": "All methods share the terms for nuclear motion: a rigid rotor with B3LYP-D4's unscaled harmonic vibrations, from differences of its forces, with Grimme's free-rotor entropy for modes under about 100 cm⁻¹. Small imaginary wavenumbers, which waters' nearly free turns often give, count as real. The terms include the spin's multiplicity and the symmetry number, which for a complex and its clusters is that of its donors on the nearest ideal polyhedron, halved if it's chiral and its ligand isn't. A linear complex has the whole molecule's, if that is larger. Other forms, conformers and orbital degeneracy aren't counted. Solutes are at 1 mol/L, and water is the pure liquid.", "stand_ins": "So it searched again, with a closed-shell element standing in for the centre, for the outer waters of [Hf(OH)₄(H₂O)₂], and for the outer waters of [Hf(C₂H₅O₂)(OH)₃(H₂O)]. DFT relaxed both results with the real element, and the second was taken if it was clearly lower or a new form.", "energies": "Final energies are single points by PySCF, in the def2-TZVPD basis with density fitting, in SMD's continuum of water at 25 °C, with SMD18's radii for Br and I and at least 2 Å for each metal. Elements past Kr have def2's scalar-relativistic core potentials, and there is no other relativity, no spin–orbit coupling and no counterpoise correction. The second continuum is C-PCM, with 1.2 times the van der Waals radii (1.32 Å for H, and at least 2.4 Å for metals) and no surface tensions. The values in a vacuum are on the same structures. There most ions with two or more negative charges don't bind their last electrons, which only the basis holds in. CCSD(T) is a composite estimate of its basis limit in a vacuum, with ωB97M-V's solvation energy added: Hartree–Fock in quadruple zeta, MP2's correlation extrapolated from triple and quadruple zeta (both by PySCF), and Psi4's DLPNO-CCSD(T) less its local MP2 in triple zeta, with its normal cut-offs, but for a tight one on pairs and looser ones on triples. The bases are jun-cc-pV(n+d)Z for H, B to F and Al to Cl, cc-pwCVnZ for the d block, and aug-cc-pwCVnZ less its highest diffuse shell for the heavier p block, with core potentials from Cu on. The d block's outer cores and the heavier p block's d shells are correlated, and other cores are frozen. On 14 small reactions of ours, the local approximation was 0.014 eV (0.6% of their mean size) from canonical CCSD(T) on average, and at most 0.04 eV (3%), and bound every complex a little too weakly.", "water": "With outer waters, a water molecule's chemical potential is the step from (H₂O)₁₂ to (H₂O)₁₃, by the means of about 16 searches of each. Without them, it's that of one molecule in the continuum, at 55.34 mol/L.", "properties": "Charges, spins and Wiberg's bond orders are of ωB97M-V's orbitals in SMD, in intrinsic atomic orbitals that are built on the free atoms' Hartree–Fock orbitals. The frontier levels are that calculation's too, where the lowest empty one is often a diffuse state, and the dipole is about the centre of mass.", "tests": "Of 464 species that were searched again with twice the starts, 13 came out over 14 kJ/mol lower with outer waters, which is 2.5 powers of ten in a constant, and 13 as much higher. The largest fall was 25 kJ/mol. Of 925 searches of outer waters on ions that had several, 1 ended over 25 kJ/mol above their middle one, or the lower of two. Such a stray is left out, but wouldn't be noticed in a complex with a ligand, which nearly always has only one. In 189 reactions with no outer waters, ωB97M-V/def2-QZVPPD was 2.9 kJ/mol from the main method on average (4.2% of their free energies' mean size). In 189 reactions with no outer waters, ωB97M-V by Psi4 was 0.9 kJ/mol from the main method on average (1.3% of their free energies' mean size).", "runs": "The runs below include those on rival forms, whose warnings needn't apply to the forms that are used."}, "results": [{"model": "with 12 outer waters", "equation": "[Hf(OH)₄(H₂O)₂] + C₂H₆O₂ ⇌ [Hf(C₂H₅O₂)(OH)₃(H₂O)] + 2 H₂O", "known_error": "We found too few measured constants of this sort to check it. As a rough guide, this is the check of our binding constants. Against 553 binding constants that were measured, or follow from measured constants, ωB97M-V's values with 12 outer waters were 2.5 powers of ten off on average (50% of their mean size), with a mean error of +1.8.", "scatter": "Independent searches of one solute's outer waters scatter by about 6 kJ/mol, which here is a standard deviation of about 1.3 in the value.", "log₁₀ K of exchange": {"ωB97M-V": 2.0, "PBE0-D3(BJ)": 2.8, "r²SCAN-D4": 2.2, "CCSD(T)": 2.6}, "agreement": "The 4 methods agree in sign, and span 0.8, or 40% of ωB97M-V's value. They share the structures and the model of the water, whose errors aren't in that spread."}, {"model": "with no outer waters", "equation": "[Hf(OH)₄(H₂O)₂] + C₂H₆O₂ ⇌ [Hf(C₂H₅O₂)(OH)₃(H₂O)] + 2 H₂O", "known_error": "We found too few measured constants of this sort to check it. As a rough guide, this is the check of our binding constants. Against 553 binding constants that were measured, or follow from measured constants, ωB97M-V's values with no outer waters were 9.3 powers of ten off on average (185% of their mean size), with a mean error of +9.3.", "log₁₀ K of exchange": {"ωB97M-V": 1.2, "PBE0-D3(BJ)": 1.4, "r²SCAN-D4": 1.1, "LC-ωPBE-D3(BJ)": 1.7, "CCSD(T)": 1.8}, "agreement": "The 5 methods agree in sign, and span 0.7, or 58% of ωB97M-V's value. They share the structures and the model of the water, whose errors aren't in that spread.", "in_another_continuum": {"ωB97M-V in C-PCM": 1.2}}], "free_energy's_parts_kJ_per_mol": {"ωB97M-V energy in a vacuum": -17.4, "ωB97M-V SMD solvation": 15.7, "B3LYP-D4 nuclear motion, with spin and symmetry": -5.2, "total with no outer waters": -7.0, "ωB97M-V change to the model with outer waters": -4.7, "total with 12 outer waters": -11.6}, "species": [{"species": "[Hf(OH)₄(H₂O)₂]", "spin": "singlet", "coordination_number": 6, "shape": "distorted octahedral", "opposite_each_other": ["H₂O and OH", "H₂O and OH", "OH and OH"], "bonds_to_the_centre": [{"donor": "OH", "B3LYP-D4_lengths_Å": [2.021, 2.024, 2.038, 2.04], "ωB97M-V_bond_orders": [0.82, 0.81, 0.76, 0.76]}, {"donor": "H₂O", "B3LYP-D4_lengths_Å": [2.356, 2.368], "ωB97M-V_bond_orders": [0.29, 0.28]}], "ωB97M-V_charges_e": {"Hf": 1.69, "H₂O, on average": 0.17, "OH, on average": -0.51}, "most_positive_proton": {"on": "O", "ωB97M-V_charge_e": 0.435, "B3LYP-D4_bond_length_Å": 0.971}, "ωB97M-V_levels_eV": {"highest filled": -10.552, "lowest empty": 0.599}, "ωB97M-V_dipole_D": 15.72, "ωB97M-V_SMD_solvation_energy_kJ_per_mol": -217.2, "CCSD_T1_diagnostic": 0.015, "B3LYP-D4_zero_point_energy_kJ_per_mol": 253.5, "symmetry_number": 2, "searched": {"relaxations by the learned potential": 264, "constitutions ranked by DFT": 9, "forms that DFT began to relax": 6}, "other_forms": [{"form": "[Hf(OH)₄(H₂O)]", "spin": "singlet", "shape": "trigonal bipyramidal", "donors": {"OH": 4, "H₂O": 1}, "free_energy_above_it_with_no_outer_waters_kJ_per_mol": {"ωB97M-V": 10.7, "PBE0-D3(BJ)": 4.7, "r²SCAN-D4": 11.2, "LC-ωPBE-D3(BJ)": 7.1}}], "its_clusters_with_outer_waters": [{"hydrogen_bonds_given_to_the_outer_waters": 7, "hydrogen_bonds_taken_from_them": 5, "ωB97M-V_charge_on_them_e": 0.03, "B3LYP-D4_bonds_to_the_centre_Å": {"OH": [1.998, 2.036, 2.067, 2.097], "H₂O": [2.283, 2.369]}, "ωB97M-V_chemical_potential_less_that_with_no_outer_waters_kJ_per_mol": -18.2}, {"hydrogen_bonds_given_to_the_outer_waters": 8, "hydrogen_bonds_taken_from_them": 5, "ωB97M-V_charge_on_them_e": 0.0, "B3LYP-D4_bonds_to_the_centre_Å": {"OH": [2.013, 2.021, 2.071, 2.114], "H₂O": [2.293, 2.334]}, "ωB97M-V_chemical_potential_less_that_with_no_outer_waters_kJ_per_mol": -17.4}, {"hydrogen_bonds_given_to_the_outer_waters": 6, "hydrogen_bonds_taken_from_them": 4, "ωB97M-V_charge_on_them_e": 0.13, "B3LYP-D4_bonds_to_the_centre_Å": {"OH": [2.0, 2.057, 2.061, 2.087], "H₂O": [2.28, 2.326]}, "ωB97M-V_chemical_potential_less_that_with_no_outer_waters_kJ_per_mol": -18.5}]}, {"species": "C₂H₆O₂", "spin": "singlet", "the_ligands'_movable_protons_are_on": {"alcohol O": 2}, "most_positive_proton": {"on": "O", "ωB97M-V_charge_e": 0.4, "B3LYP-D4_bond_length_Å": 0.97}, "ωB97M-V_most_negative_donor's_charge_e": -0.66, "ωB97M-V_levels_eV": {"highest filled": -10.149, "lowest empty": 1.141}, "ωB97M-V_dipole_D": 3.26, "ωB97M-V_SMD_solvation_energy_kJ_per_mol": -40.4, "CCSD_T1_diagnostic": 0.0103, "B3LYP-D4_zero_point_energy_kJ_per_mol": 222.2, "symmetry_number": 1, "searched": {"relaxations by the learned potential": 132, "constitutions ranked by DFT": 1, "forms that DFT began to relax": 4}, "its_clusters_with_outer_waters": [{"hydrogen_bonds_given_to_the_outer_waters": 2, "hydrogen_bonds_taken_from_them": 3, "ωB97M-V_charge_on_them_e": -0.06, "ωB97M-V_chemical_potential_less_that_with_no_outer_waters_kJ_per_mol": 10.6}, {"hydrogen_bonds_given_to_the_outer_waters": 2, "hydrogen_bonds_taken_from_them": 3, "ωB97M-V_charge_on_them_e": -0.03, "ωB97M-V_chemical_potential_less_that_with_no_outer_waters_kJ_per_mol": 19.2}, {"hydrogen_bonds_given_to_the_outer_waters": 2, "hydrogen_bonds_taken_from_them": 3, "ωB97M-V_charge_on_them_e": -0.04, "ωB97M-V_chemical_potential_less_that_with_no_outer_waters_kJ_per_mol": 11.1}]}, {"species": "[Hf(C₂H₅O₂)(OH)₃(H₂O)]", "spin": "singlet", "coordination_number": 6, "shape": "distorted octahedral", "opposite_each_other": ["H₂O and OH", "OH and alcohol O of C₂H₅O₂", "OH and alcohol OH of C₂H₅O₂"], "bonds_to_the_centre": [{"donor": "alcohol O of C₂H₅O₂", "B3LYP-D4_lengths_Å": [2.048], "ωB97M-V_bond_orders": [0.71]}, {"donor": "alcohol OH of C₂H₅O₂", "B3LYP-D4_lengths_Å": [2.353], "ωB97M-V_bond_orders": [0.29]}, {"donor": "OH", "B3LYP-D4_lengths_Å": [2.022, 2.024, 2.034], "ωB97M-V_bond_orders": [0.82, 0.82, 0.77]}, {"donor": "H₂O", "B3LYP-D4_lengths_Å": [2.364], "ωB97M-V_bond_orders": [0.27]}], "ωB97M-V_charges_e": {"Hf": 1.69, "C₂H₅O₂": -0.35, "OH, on average": -0.5, "H₂O": 0.17}, "the_ligands'_movable_protons_are_on": {"alcohol O, bound to the centre": 1}, "most_positive_proton": {"on": "O", "ωB97M-V_charge_e": 0.435, "B3LYP-D4_bond_length_Å": 0.971}, "ωB97M-V_levels_eV": {"highest filled": -9.891, "lowest empty": 0.705}, "ωB97M-V_dipole_D": 14.64, "ωB97M-V_SMD_solvation_energy_kJ_per_mol": -180.3, "CCSD_T1_diagnostic": 0.0145, "B3LYP-D4_zero_point_energy_kJ_per_mol": 356.8, "symmetry_number": 0.5, "searched": {"relaxations by the learned potential": 176, "constitutions ranked by DFT": 22, "forms that DFT began to relax": 9}, "other_forms": [{"form": "[Hf(C₂H₅O₂)(OH)₃(H₂O)₂]", "spin": "singlet", "shape": "octahedral", "donors": {"alcohol O of C₂H₅O₂": 1, "OH": 3, "H₂O": 2}, "the_ligands'_movable_protons_are_on": {"alcohol O": 1}, "free_energy_above_it_with_no_outer_waters_kJ_per_mol": {"ωB97M-V": 8.1, "PBE0-D3(BJ)": 7.0, "r²SCAN-D4": 4.4, "LC-ωPBE-D3(BJ)": 11.6}}, {"form": "[Hf(C₂H₆O₂)(OH)₄(H₂O)]", "spin": "singlet", "shape": "octahedral", "donors": {"alcohol OH of C₂H₆O₂": 1, "OH": 4, "H₂O": 1}, "the_ligands'_movable_protons_are_on": {"alcohol O, bound to the centre": 1, "alcohol O": 1}, "free_energy_above_it_with_no_outer_waters_kJ_per_mol": {"ωB97M-V": 13.6, "PBE0-D3(BJ)": 13.0, "r²SCAN-D4": 10.6, "LC-ωPBE-D3(BJ)": 15.9}}], "B3LYP-D4_harmonic_wavenumbers_cm⁻¹": "77 89 93 119 135 155 157 173 180 194 206 218 231 239 257 270 332 373 398 426 445 464 478 534 535 546 580 598 875 910 1036 1089 1123 1199 1243 1281 1375 1424 1464 1475 1565 2988 3043 3054 3119 3753 3778 3828 3831 3839 3853", "B3LYP-D4_atoms_Å": "Hf 0.000 0.000 0.000; O -1.466 0.644 1.724; C -0.840 1.460 2.741; C 0.566 0.897 2.882; O 1.097 0.658 1.599; H -1.410 1.394 3.680; H -0.820 2.505 2.394; H 0.530 -0.046 3.462; H 1.187 1.612 3.451; O 0.119 -1.948 0.537; O 1.390 -0.049 -1.467; O -0.164 2.304 -0.502; O -1.750 -0.109 -1.030; H -2.631 0.160 -0.740; H 1.633 0.727 -1.991; H -0.429 -2.627 0.120; H -1.012 2.599 -0.871; H -2.345 0.984 1.496; H 0.039 2.919 0.223", "forms_compared_with_outer_waters": {"about": "Each is from its own search, and as DFT left it. Their free energies are by ωB97M-V and the learned potential's vibrations, and are unsure by about 10 kJ/mol. ", "forms": [{"form": "[Hf(C₂H₅O₂)(OH)₃(H₂O)]", "spin": "singlet", "shape": "octahedral", "donors": {"alcohol OH of C₂H₅O₂": 1, "alcohol O of C₂H₅O₂": 1, "OH": 3, "H₂O": 1}, "the_ligands'_movable_protons_are_on": {"alcohol O, bound to the centre": 1}, "free_energy_kJ_per_mol": 0}, {"form": "[Hf(C₂H₅O₂)(OH)₃(H₂O)₂]", "spin": "singlet", "shape": "octahedral", "donors": {"alcohol O of C₂H₅O₂": 1, "OH": 3, "H₂O": 2}, "the_ligands'_movable_protons_are_on": {"alcohol O": 1}, "free_energy_kJ_per_mol": 9}]}, "its_clusters_with_outer_waters": [{"hydrogen_bonds_given_to_the_outer_waters": 6, "hydrogen_bonds_taken_from_them": 6, "ωB97M-V_charge_on_them_e": -0.06, "B3LYP-D4_bonds_to_the_centre_Å": {"alcohol O of C₂H₅O₂": [2.114], "alcohol OH of C₂H₅O₂": [2.282], "OH": [2.017, 2.04, 2.043], "H₂O": [2.31]}, "ωB97M-V_chemical_potential_less_that_with_no_outer_waters_kJ_per_mol": -27.1}], "the_first_cluster's_B3LYP-D4_atoms_Å": "Hf 0.000 0.000 0.000; O -1.378 -0.063 1.817; C -0.987 0.765 2.927; C 0.532 0.725 2.950; O 1.008 0.898 1.627; H -1.420 0.376 3.861; H -1.352 1.791 2.756; H 0.875 -0.249 3.346; H 0.916 1.517 3.616; O 0.707 -1.861 0.321; O 1.297 0.546 -1.481; O -0.916 2.114 -0.170; O -1.635 -0.606 -1.059; H -2.415 -0.037 -1.201; H 1.971 1.244 -1.328; H 0.187 -2.583 0.737; H -1.312 2.382 -1.039; H -2.369 -0.033 1.651; H -0.249 2.797 0.071; O 3.309 2.367 -0.777; H 3.611 1.717 -0.088; H 4.086 2.580 -1.313; O 1.288 3.440 0.864; H 2.013 3.345 0.211; H 1.240 2.525 1.260; O 3.672 0.535 1.195; H 2.717 0.659 1.433; H 3.687 -0.364 0.787; O -3.942 1.108 -1.333; H -4.606 0.787 -1.960; H -3.373 1.730 -1.843; O -0.982 -3.776 1.476; H -0.853 -4.680 1.153; H -1.779 -3.442 0.996; O 2.966 -1.259 -2.650; H 3.631 -0.728 -3.113; H 2.329 -0.598 -2.272; O 3.415 -2.002 0.033; H 3.449 -1.810 -0.929; H 2.440 -2.034 0.210; O -2.017 2.628 -2.574; H -2.056 3.539 -2.901; H -1.326 2.157 -3.116; O -0.065 1.192 -3.744; H 0.472 0.962 -2.939; H 0.541 1.674 -4.327; O -3.951 -0.129 1.225; H -4.003 0.399 0.399; H -3.881 -1.054 0.903; O 1.941 5.141 2.926; H 1.741 4.526 2.179; H 2.782 4.822 3.287; O -3.042 -2.552 0.127; H -2.486 -1.902 -0.393; H -3.526 -3.074 -0.531"}], "run_times": ["a search by a learned potential (OrbMol-v2, with a cheap continuum), with single points by B3LYP-D4 in C-PCM water in PySCF, 3 runs (3 to 18 atoms): 18 to 164 s each on 8 vCPUs (AMD EPYC).", "relaxation of the likeliest forms by B3LYP-D4 in C-PCM water, in PySCF, 2 runs (18 to 22 atoms): 314 to 553 s each on 8 vCPUs (AMD EPYC).", "a search by a learned potential (OrbMol-v2, with a cheap continuum), with single points and forces by B3LYP-D4 in C-PCM water in PySCF, 2 runs (21 to 28 atoms): 214 to 438 s each on 8 vCPUs (AMD EPYC).", "relaxation of the likeliest forms by B3LYP-D4 in C-PCM water, in PySCF, 2 runs (3 to 10 atoms): 17 to 72 s each on 4 vCPUs (AMD EPYC).", "vibrations by B3LYP-D4 in C-PCM water, in PySCF, 3 runs (3 to 12 atoms): 5 to 464 s each on 4 vCPUs (AMD EPYC).", "def2-TZVPD single points in PySCF, in four functionals in SMD water, and in ωB97M-V also in C-PCM and a vacuum, 12 runs (3 to 22 atoms): 11 to 748 s each on 4 vCPUs (AMD EPYC, Intel Xeon).", "vibrations by B3LYP-D4 in C-PCM water, in PySCF, 4 runs (15 to 22 atoms): 211 to 696 s each on 16 vCPUs (AMD EPYC).", "a search for forms with more bound waters by a learned potential (OrbMol-v2, with a cheap continuum), with single points by B3LYP-D4 in C-PCM water in PySCF, 2 runs (21 to 28 atoms): 96 to 121 s each on 8 vCPUs (AMD EPYC).", "a search of outer waters by a learned potential (OrbMol-v2, with a cheap continuum), 8 runs (46 to 58 atoms): 451 to 931 s each on 32 vCPUs (AMD EPYC, Intel Xeon).", "relaxation with outer waters by B3LYP-D4 in C-PCM water, in PySCF, 13 runs (46 to 58 atoms): 384 to 1,146 s each on 16 vCPUs (AMD EPYC, Intel Xeon).", "a search of outer waters by a learned potential (OrbMol-v2, with a cheap continuum), with a closed-shell stand-in for the centre, 5 runs (51 to 58 atoms): 645 to 2,065 s each on 32 vCPUs (AMD EPYC, Intel Xeon).", "vibrations with outer waters by B3LYP-D4 in C-PCM water, in PySCF, 11 runs (46 to 55 atoms): 1,143 to 2,496 s each on 32 vCPUs (AMD EPYC, Intel Xeon).", "def2-TZVPD single points in PySCF, in three functionals in SMD water, 6 runs (46 to 51 atoms): 429 to 1,152 s each on 16 vCPUs (AMD EPYC, Intel Xeon).", "def2-TZVPD single points in PySCF, in three functionals in SMD water, 2 runs (55 to 58 atoms): 765 to 777 s each on 32 vCPUs (AMD EPYC)."]}